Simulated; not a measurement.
{"formula": "Ba6ZrO8", "space_group": "Fm-3m", "property": "lattice thermal conductivity", "of": {"temperature_K": 300}, "method": {"name": "the phonons' Boltzmann equation with three-phonon, four-phonon and isotope scattering, and wave-like tunnelling between branches, on forces from r²SCAN", "program": "The DFT code, phono3py 4.13 and FourPhonon 1.3, with our own scripts for the force constants", "known_error": "In our test of r²SCAN near 300 K on 7 crystals with such strongly damped phonons, it was typically a factor of 1.4 from the measured value, and mostly too low."}, "notes": ["The crystal is taken as perfectly ordered, and any mixing of its elements on one kind of site, as in a solid solution, would usually lower the conductivity, and greatly if their masses differ widely.", "The conductivity is a mean over directions, for the perfect lattice as it is at 0 K, whether or not that survives to this temperature.", "The force constants were fitted to the forces in 42 randomly displaced supercells, with Born charges found by perturbation theory with r²SCAN.", "The strongest bonds set the cubic forces' share, which says little of a loosely held atom.", "The carriers' medians are weighted by the heat that each mode carries, and that of the free path needn't be the product of the other two. These medians follow whichever modes still carry the heat, so more scattering can raise them.", "Branches are counted from the lowest at each wavevector.", "The phonons' mesh has 729 wavevectors, and a listed mode's share of the heat is that of all its equivalent wavevectors together. The modes nearest Γ also stand for the longer waves that the mesh misses, so their shares, and those of the lowest frequencies, depend on the mesh.", "Tunnelling between branches is in the conductivity, and is left out of the shares of the heat and of the medians.", "The grains' walls are taken to scatter every phonon.", "Wavevectors q are in the reciprocal axes of the conventional cell.", "The remaining notes are on the crystal's structure and ground state.", "The gap in r²SCAN is typically 20 to 30% too narrow, by our tests."], "caution": "Some of these results are doubtful; see the notes after them.", "values": {"conductivity_W_per_m_K": 1.8, "isotopically_pure_conductivity_W_per_m_K": 1.8, "conductivity_in_100_nm_grains_W_per_m_K": 1.5, "frequency_below_which_heat_is_carried_in_100_nm_grains_cm-1": {"50%": 56, "90%": 307}, "percent_of_heat_by_the_lowest_three_branches_in_100_nm_grains": 30, "lattice_thermal_diffusivity_mm2_per_s": 1.0, "isochoric_heat_capacity_MJ_per_m3_K": 1.79, "heat_carriers": {"median_free_path_nm": 9.3, "median_speed_km_per_s": 2.5, "median_lifetime_ps": 4.7, "percent_of_heat_capacity_that_carries_half_the_heat": 1.1}, "frequency_below_which_heat_is_carried_cm-1": {"50%": 49, "90%": 260}, "percent_of_heat_by_frequency_cm-1": {"0 to 50": 51, "50 to 100": 22, "100 to 150": 8, "150 to 200": 2, "200 to 250": 6, "250 to 300": 3, "300 to 350": 3, "over 350": 5}, "percent_of_heat_by_branch": {"1": 11, "2": 20, "3": 7, "4": 11, "5": 4, "6": 16, "7 to 45": 32}, "modes_that_carry_the_most_heat": [{"branch": 4, "at": "q = (1/9, 1/9, 1/9)", "equivalent_wavevectors": 8, "frequency_cm-1": 29, "speed_km_per_s": 4.8, "lifetime_ps": 14, "percent_of_heat": 5.8}, {"branch": 2, "at": "q = (2/9, 0, 0)", "equivalent_wavevectors": 6, "frequency_cm-1": 18, "speed_km_per_s": 2.5, "lifetime_ps": 58, "percent_of_heat": 4.6}, {"branch": 1, "at": "q = (2/9, 0, 0)", "equivalent_wavevectors": 6, "frequency_cm-1": 18, "speed_km_per_s": 2.5, "lifetime_ps": 58, "percent_of_heat": 4.6}, {"branch": 2, "at": "q = (2/9, 2/9, 0)", "equivalent_wavevectors": 12, "frequency_cm-1": 25, "speed_km_per_s": 2.5, "lifetime_ps": 35, "percent_of_heat": 4.5}, {"branch": 6, "at": "q = (1/3, 1/9, 1/9)", "equivalent_wavevectors": 24, "frequency_cm-1": 54, "speed_km_per_s": 4.2, "lifetime_ps": 6.1, "percent_of_heat": 4.1}, {"branch": 2, "at": "q = (1/9, 1/9, 1/9)", "equivalent_wavevectors": 8, "frequency_cm-1": 16, "speed_km_per_s": 2.5, "lifetime_ps": 33, "percent_of_heat": 3.9}, {"branch": 1, "at": "q = (1/9, 1/9, 1/9)", "equivalent_wavevectors": 8, "frequency_cm-1": 16, "speed_km_per_s": 2.5, "lifetime_ps": 33, "percent_of_heat": 3.9}, {"branch": 6, "at": "q = (2/9, 0, 0)", "equivalent_wavevectors": 6, "frequency_cm-1": 34, "speed_km_per_s": 4.7, "lifetime_ps": 11, "percent_of_heat": 3.2}], "heat_capacity_weighted_anharmonic_linewidth_percent_of_frequency": 6.3, "cubic_forces_at_classical_thermal_displacements_percent_of_harmonic": 18, "four_phonon_percent_of_heat_carrying_phonons_scattering": 12, "tunnelling_percent_of_conductivity": 21}, "structure": {"cell": {"a": 10.775}, "sites": [["Ba", "24d", 0, 0.25, 0.25], ["Zr", "4a", 0, 0, 0], ["O", "8c", 0.25, 0.25, 0.25], ["O", "24e", 0.2005, 0, 0]], "relaxed_in": "r²SCAN", "starting_structure": "a calculated one from the Materials Project"}, "ground_state": {"method": "r²SCAN", "program": "dft", "energy_above_hull_meV_per_atom": 57, "magnetic_order": "none"}, "notes_on_the_results": {"notes": ["The conductivity would be 12% higher without four-phonon scattering, and unchanged in the relaxation-time approximation.", "Our own correction for the longest sound waves, which phono3py's mesh samples poorly, gives 10% of the conductivity.", "Tunnelling isn't calculated again for the mean values without four-phonon scattering, with one isotope of each element and in grains, but is held at 0.38 W/(m K).", "By the fitted force constants, the lowest optical mode at Γ is 26 cm⁻¹, with 99% of its kinetic energy on Ba; and the lowest mode of the waves that double the cell, at X, is 34 cm⁻¹, moving the atoms mostly across the wavevector, with 100% of its kinetic energy on Ba. Under 40 cm⁻¹ the fit can be off by tens of cm⁻¹, and can hide a weak instability.", "At 300 K its phonons are strongly damped. Heat then also shifts their frequencies, which is left out, and can change the value by a third or more.", "A separate calculation of its harmonic spectrum, by frozen waves, found no imaginary mode at its own wavevectors."]}, "run_times": {"this_property": ["Drawing of randomly displaced supercells: 1 s on 4 vCPUs (AMD EPYC).", "r²SCAN single point, 32 runs: from 16 s (45 atoms, 4 k-points) to 37 s (75 atoms, 2 k-points) on 4 vCPUs (AMD EPYC), summing to 14 min.", "r²SCAN single point, 14 runs: from 9 s (60 atoms, 4 k-points) to 24 s (75 atoms, 2×2×2 k-mesh) on 16 vCPUs (AMD EPYC), summing to 3.2 min.", "r²SCAN DFPT permittivity and Born charges with their ground state (15 atoms, 3×3×3 k-mesh, further k-points of its own for the field's response): 34 s on 4 vCPUs (AMD EPYC).", "phono3py and FourPhonon, phonon Boltzmann transport with three-phonon scattering and randomly sampled four-phonon processes, after a fit of force constants to given forces (15 atoms, 729 three-phonon q-points): 1.9 min on 16 vCPUs (Intel Xeon).", "Together these used 2.3 vCPU-hours."]}}